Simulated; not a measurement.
{"reaction": "HfF4 + H2S → HfF3(SH) + HF", "what": "Exchange of F in hafnium tetrafluoride with H2S, in the gas", "ligands": {"SH": "sulfanyl"}, "about": "Each species is calculated as one uncharged molecule in vacuum, in its lowest form found, whatever its form in a real solid, liquid or vapour. Molecules are chosen to fill series, and some have never been made.", "series": ["Exchange of F in MF4 with H2S, in the gas", "Exchange of X in HfX4 with H2S, in the gas", "Exchange of F in HfF4 with a co-reactant, in the gas"], "method": {"program": "The DFT code, in Gaussian basis sets, with all electrons and scalar relativity (X2C).", "structures": "Shapes, conformers and spins were searched with the learned potential OrbMol-v2. The lowest few of each spin were then relaxed in PBE0-D3(BJ), which also gave the harmonic vibrations. That used x2c-TZVPPall on C and H, and the energies' basis on other atoms.", "energies": "Single points on those structures, each with a search for lower electronic states, in x2c-TZVPPall (quadruple zeta from K on) with added diffuse functions, and with no counterpoise correction. Open shells are unrestricted, and so is a singlet where that lowers it. Each species has the spin that is lowest in ωB97M-V, which is the main method. ωB97M(2) is a double hybrid.", "CCSD(T)": "On restricted Hartree–Fock orbitals, in x2c-TZVPPall, plus MP2's change on going to x2c-QZVPPall with added diffuse functions. Hf to Hg instead have cc-pwCVTZ-PP and cc-pwCVQZ-PP, with core potentials. The valence is correlated, with any shells just under it, and the rest is frozen. It isn't extrapolated to a complete basis.", "thermal_terms": "An ideal gas at 1 bar, of rigid rotors with PBE0-D3(BJ)'s unscaled harmonic vibrations. The entropy of modes under about 100 cm⁻¹ is damped by Grimme's formula. Only one conformer counts, so entropies and free energies of floppy molecules are rough. All the methods share these terms, and the spin–orbit shift.", "charges_and_bond_orders": "Intrinsic charges and spin populations come from the DFT code's own form of intrinsic atomic orbitals, and bond orders are Wiberg–Mayer indices in similar orbitals.", "spin_orbit_coupling": "Its shift is that of self-consistent two-component PBE0, in a triple-zeta basis with spin–orbit core potentials on heavy atoms. A light degenerate radical has its first-order lowering instead, and a free F, Cl or Br atom has its hydride's shift plus that lowering (an atom's from the DFT code's built-in PBE atom)."}, "check_against_measurements": "This reaction counts as unchecked, as the check had too few cases like it. On 30 measured exchange enthalpies (nearly all the mean, per ligand, of replacing all of a centre's halides, methyls or hydrides with HF or water), ωB97M-V is off by a mean of 5 kJ/mol (11%), and passes the marks that were set beforehand.", "check_of_the_search": "Of 139 random reactions that were searched again, with 2.5 times the effort and other random starts, 0 of 263 species and 2 of 32 saddles came out over 4 kJ/mol lower. The largest fall in a barrier was 41 kJ/mol (13%). The reaction enthalpies moved by a mean of 0.1 kJ/mol (0.04%). That leaves out 1 whose repeat hadn't ended.", "products_less_reactants": {"enthalpy_at_298_K_kJ_per_mol": {"ωB97M-V": 90.5, "PBE0-D3(BJ)": 82.5, "r²SCAN-D4": 91.1, "ωB97M(2)": 88.4, "CCSD(T)": 94.0}, "agreement": "The 5 values agree on its sign. They span 11 kJ/mol, or 13% of ωB97M-V's.", "its_parts_kJ_per_mol": {"ωB97M-V electronic energy": 86.4, "spin–orbit shift": -0.3, "PBE0-D3(BJ) zero-point energy": 2.1, "heating to 298 K": 2.4}, "PBE0-D3(BJ)_entropy_at_298_K_J_per_mol_K": 18, "ωB97M-V_Gibbs_energy_at_1_bar_kJ_per_mol": {"298 K": 85, "500 K": 82, "700 K": 79}, "D3(BJ)_dispersion's_part_of_PBE0's_value_kJ_per_mol": -3.2}, "barrier": {"path": "One step, in the reactant's spin, in which one molecule of the co-reactant binds to the centre, and passes a hydrogen to the leaving ligand's donor atom. No other mechanism was searched, and one may be faster. Any complex of the two reactants isn't calculated here. Where a Lewis acid meets a base such as NH3 or H2O, the barrier from their complex can be higher by 100 kJ/mol or more.", "search": "It's the lowest found in 16 tries with the learned potential OrbMol-v2, refined in PBE0-D3(BJ). It was followed downhill to both sides in PBE0-D3(BJ) too.", "check_against_measurements": "This kind of step is unchecked, as the check had no such case. A check on 9 measured activation energies (of β-hydride elimination from alkyls of B, Al and Ga, and of the decay of SiH4, Si2H6 and GeH4) missed its marks, as only 5 gave a saddle in PBE0. With ωB97M-V added for such saddles, 9 of the same cases give one, and ωB97M-V is off by a mean of 10 kJ/mol (6.3%), and most on Si2H6, whose saddle lies under its products. Its changes between like molecules are 83% off, and too few are clear for a verdict.", "notes": ["In enthalpy the saddle lies below the separate products, so parting those takes more than this barrier."], "from_the_separate_reactants_to_the_saddle_without_tunnelling": {"enthalpy_at_298_K_kJ_per_mol": {"ωB97M-V": 51.4, "PBE0-D3(BJ)": 41.7, "r²SCAN-D4": 38.3, "ωB97M(2)": 52.1, "CCSD(T)": 58.1}, "agreement": "The 5 values agree on its sign. They span 20 kJ/mol, or 38% of ωB97M-V's.", "its_parts_kJ_per_mol": {"ωB97M-V electronic energy": 54.6, "spin–orbit shift": 0.1, "PBE0-D3(BJ) zero-point energy": 0.6, "heating to 298 K": -3.9}, "PBE0-D3(BJ)_entropy_at_298_K_J_per_mol_K": -133, "ωB97M-V_Gibbs_energy_at_1_bar_kJ_per_mol": {"298 K": 91, "500 K": 119, "700 K": 146}, "D3(BJ)_dispersion's_part_of_PBE0's_value_kJ_per_mol": -7.5}, "saddle_in_PBE0-D3(BJ)": {"imaginary_wavenumber_cm⁻¹": 440, "breaking": [{"bond": "S–H", "length_Å": 1.649, "order": 0.49}, {"bond": "Hf–F", "length_Å": 2.169, "order": 0.35}], "forming": [{"bond": "F–H", "length_Å": 1.141, "order": 0.36}, {"bond": "Hf–S", "length_Å": 2.643, "order": 0.58}], "moving_hydrogen's_intrinsic_charge_e": 0.32, "centre's_intrinsic_charge_e": 1.86, "atoms_Å": "Hf 0.000 0.000 0.000; F 0.460 -1.707 -0.640; F 1.205 1.351 -0.517; F 0.425 -0.116 1.837; F -1.218 0.472 -1.732; S -2.539 0.436 0.592; H -2.070 0.589 -0.982; H -2.301 1.716 0.927"}}, "rates": {"method": "Transition-state theory for this one path, with no tunnelling or recrossing, for a free precursor molecule in 100 Pa of the co-reactant. It's capped where the step or its reverse would outrun the collisions of hard spheres 5 Å across. Where the two bind by over about 90 kJ/mol, most of the precursor can be held as their complex, and reacts more slowly than this. It's the forward rate alone, in the high-pressure limit, so a small molecule at a reactor's pressure can be far slower, and a surface far faster. The rates aren't checked against measurements, and an error of 10 kJ/mol changes one 8-fold at 300 °C. The methods share their entropies, whose error can be tenfold too, and isn't in the spread.", "200 °C": {"log10_of_the_rate_per_s": {"ωB97M-V": -2.7, "PBE0-D3(BJ)": -1.7, "r²SCAN-D4": -2.2, "ωB97M(2)": -2.8, "CCSD(T)": -3.5}, "spread_across_methods_in_powers_of_ten": 1.8, "in_ωB97M-V": {"set_by": "the saddle", "ΔH_kJ_per_mol": 52, "log10_of_the_prefactor_of_exp(−ΔH/RT)_per_s": 3.0}}, "300 °C": {"log10_of_the_rate_per_s": {"ωB97M-V": -1.7, "PBE0-D3(BJ)": -0.8, "r²SCAN-D4": -0.5, "ωB97M(2)": -1.7, "CCSD(T)": -2.3}, "spread_across_methods_in_powers_of_ten": 1.8, "in_ωB97M-V": {"set_by": "the saddle", "ΔH_kJ_per_mol": 53, "log10_of_the_prefactor_of_exp(−ΔH/RT)_per_s": 3.1}}, "400 °C": {"log10_of_the_rate_per_s": {"ωB97M-V": -0.9, "PBE0-D3(BJ)": -0.2, "r²SCAN-D4": 0.1, "ωB97M(2)": -1.0, "CCSD(T)": -1.4}, "spread_across_methods_in_powers_of_ten": 1.5, "in_ωB97M-V": {"set_by": "the saddle", "ΔH_kJ_per_mol": 54, "log10_of_the_prefactor_of_exp(−ΔH/RT)_per_s": 3.3}}}, "species": [{"species": "HfF4", "name": "hafnium tetrafluoride", "formula": "F4Hf", "spin": "singlet", "starts_relaxed": {"by the learned potential": 16, "by DFT, until clearly higher": 3}, "in_PBE0-D3(BJ)": {"bonds_to_the_centre": [{"ligand": "F", "count": 4, "distances_Å": {"Hf–F": 1.887}, "bond_order": 0.84, "relaxed_force_constant_N_per_m": 435, "ligand's_intrinsic_charge_e": -0.5}], "angles_degrees": {"F–Hf–F": [109, 110]}, "centre's_charge_e": {"intrinsic": 1.99, "Bader": 2.82}, "dipole_moment_D": 0.0, "highest_filled_level_eV": -12.18, "orbital_gap_eV": 11.22, "zero_point_energy_kJ_per_mol": 21.0, "entropy_at_298_K_J_per_mol_K": 327, "strongest_harmonic_infrared_bands_[cm⁻¹,km/mol]": [[166, 71], [661, 463]], "atoms_Å": "Hf 0.000 0.000 0.000; F 1.370 -1.040 -0.776; F 0.581 1.788 0.159; F -0.416 -0.680 1.710; F -1.536 -0.066 -1.095"}}, {"species": "H2S", "name": "hydrogen sulfide", "formula": "H2S", "smiles": "S", "spin": "singlet"}, {"species": "HfF3(SH)", "name": "trifluoro(sulfanyl)hafnium", "formula": "HF3HfS", "spin": "singlet", "starts_relaxed": {"by the learned potential": 24, "by DFT, until clearly higher": 3}, "in_PBE0-D3(BJ)": {"bonds_to_the_centre": [{"ligand": "F", "count": 3, "distances_Å": {"Hf–F": 1.886}, "bond_order": 0.85, "relaxed_force_constant_N_per_m": 430, "ligand's_intrinsic_charge_e": -0.49}, {"ligand": "SH", "count": 1, "distances_Å": {"Hf–S": 2.427}, "bond_order": 1.05, "relaxed_force_constant_N_per_m": 207, "ligand's_intrinsic_charge_e": -0.32}], "angles_degrees": {"F–Hf–F": [108, 111], "F–Hf–S": [107, 110]}, "centre's_charge_e": {"intrinsic": 1.77, "Bader": 2.67}, "dipole_moment_D": 0.65, "highest_filled_level_eV": -8.22, "orbital_gap_eV": 6.82, "zero_point_energy_kJ_per_mol": 38.1, "entropy_at_298_K_J_per_mol_K": 378, "strongest_harmonic_infrared_bands_[cm⁻¹,km/mol]": [[159, 15], [360, 44], [531, 18], [662, 264], [676, 72]], "atoms_Å": "Hf 0.000 0.000 0.000; F 1.234 -0.462 -1.349; F -1.336 1.132 -0.687; F -0.732 -1.600 0.676; S 1.115 1.211 1.783; H 1.820 0.115 2.127"}}, {"species": "HF", "name": "hydrogen fluoride", "formula": "HF", "smiles": "F", "spin": "singlet"}], "run_times": ["search over shapes, conformers and spins, with the learned potential OrbMol-v2, 4 runs (2 to 6 atoms): 10 to 26 s each on 4 vCPUs (AMD EPYC).", "PBE0-D3(BJ) relaxations and vibrations, in the DFT code, 4 runs (2 to 6 atoms): 4 to 470 s each on 4 vCPUs (AMD EPYC).", "single points in four functionals, with PBE0's charges and bond orders, in the DFT code, 5 runs (2 to 8 atoms): 9 to 155 s each on 4 vCPUs (AMD EPYC).", "PBE0 single points without and with spin–orbit coupling, in the DFT code, 5 runs (2 to 8 atoms): 3 to 12 s each on 4 vCPUs (AMD EPYC).", "CCSD(T) in a triple-zeta basis, and MP2 in a quadruple-zeta one, in the DFT code (5 atoms): 28 s on 8 vCPUs (AMD EPYC).", "CCSD(T) in a triple-zeta basis, and MP2 in a quadruple-zeta one, in the DFT code, 2 runs (2 to 3 atoms): 3 to 7 s each on 4 vCPUs (AMD EPYC).", "CCSD(T) in a triple-zeta basis, and MP2 in a quadruple-zeta one, in the DFT code, 2 runs (6 to 8 atoms): 31 to 69 s each on 16 vCPUs (AMD EPYC).", "search for the saddle point, with the learned potential OrbMol-v2 (8 atoms): 97 s on 4 vCPUs (AMD EPYC).", "PBE0-D3(BJ) saddle search and vibrations, in the DFT code (8 atoms): 904 s on 4 vCPUs (AMD EPYC)."]}